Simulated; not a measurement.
{"material": "amorphous SiO₂/largely crystalline HfO₂ with an oxide layer of Th", "family": "dipole layers between amorphous silica and largely crystalline hafnia", "design": {"dopant": "Th", "codopant": null, "share": 50}, "added_cations_1e14_per_cm2": {"Th": 7.26}, "method": "Learned potentials made this structure. NEP89 quenched the two films, and PET-MAD relaxed them, and then, with every mass set to 25 u, melted the middle of the stack at 5000 K, held it at 3200 K for 4.5 ps, cooled it to 1400 K in 9 ps and then to 100 K, and relaxed it. r²SCAN at 500 eV (PAW, Γ point, dipole correction) then relaxed it for up to 12 steps, towards 0.12 eV/Å. Atoms tagged 0 stayed where the potentials put them, and those tagged 2 moved as one body. The undoped stacks' and crystalline oxides' values were calculated beforehand in the DFT code, with the same PAW files. A threshold shift is the vacuum step of a blank, which is the same stack with a layer of HfO₂, less this stack's.", "check_against_measurements": "This method missed its check: for six elements, differences between mean shifts were 0.32 V off, where 0.25 was allowed and predicting no change gives 0.44. That supports a large change's direction, and not its size. The other quantities are unchecked. No measured shift was compared for Th.", "limits": "There is no silicon channel, gate metal or fixed charge, and the layer was put at the interface by hand. The potentials have no explicit long-range electrostatics. PET-MAD's energies favour large dipoles more than r²SCAN's do, so it probably exaggerates differences between layers. The slab's free faces can set its gap. The melt's height is fixed by an assumed volume for each oxide, which the added thickness mostly repeats.", "note": "This is one small glass. Its step scatters from glass to glass by 0.6 to 1.2 V, depending on the layer, so only the mean of many is a prediction. A state's shares are as the DFT code divides it among the atoms, and another division would give other shares.", "zero_of_the_shifts": "The blank only adds HfO₂ to HfO₂, which should shift nothing, yet its vacuum step lies 0.26 ± 0.05 V from that of the stack with no layer, for an unknown cause. So the zero of these shifts is unsure by about that much, and those from the blank were mostly more negative than the measured ones.", "threshold_shift_of_all_cells_V": {"mean": -0.469, "standard_error": 0.066, "cells": 127, "mean_from_the_stack_with_no_layer": -0.197}, "r2SCAN": {"vacuum_step_hafnia_less_silica_eV": -1.682, "slab_gap_eV": 4.414, "highest_filled_state_shares": {"O": 0.96, "Si": 0.0, "Hf": 0.04, "Th": 0.0}, "lowest_empty_state_shares": {"O": 0.46, "Si": 0.0, "Hf": 0.38, "Th": 0.16}, "threshold_shift_V": 0.254, "largest_force_left_eV_per_angstrom": 0.068, "dopants": {"Th": {"effective_coordination_number": 5.71, "oxygen_bond_angstrom": 2.331, "share_of_its_oxygens_on_Si": 0.41, "share_of_its_oxygens_on_Hf": 0.48}}, "Si_O_Si_bridges": 41, "oxygens_on_one_Si": 14, "O_O_bonds": 0}, "structure_from_the_learned_potentials": {"cell_angstrom": [10.5, 10.5, 30.0], "elements": "O Si Si Si O O O Si O O O Si Si O Si O Si Si Si O Si O O Si O O O Si Si O O O O O Si O O Si O O Si O O O O Si O O Si O O O O Si O Si O O O Si Si O O Si O O O O O O O O O O O O O O O Hf O O O Hf O O O Hf O O Hf O Hf O O O O Hf O O O Hf O O Hf O O Hf Hf Hf O O O Hf O Hf O O O O O Hf Hf Hf Hf O O O Hf Hf O O Hf O O O Hf Hf Hf O Hf O O O Th O O O O O O O O O O Th O Th Th O Th O Th O Th Th O O", "tags": "001111000001101110010001101001100011101001111100110101001111100011011110122121111112121212212111211222211221211221212212121221111222122211212221111111111111111111111111", "positions_angstrom": [[3.377, 3.662, 5.983], [4.443, 4.417, 6.967], [7.32, 6.788, 9.029], [4.484, 0.819, 13.959], [9.524, 6.248, 10.995], [3.809, 4.8, 13.06], [4.053, 10.207, 8.432], [3.452, 9.07, 7.429], [10.32, 10.194, 5.797], [0.429, 7.787, 7.08], [9.6, 4.135, 7.295], [4.42, 8.672, 12.446], [4.72, 10.399, 9.902], [0.727, 4.237, 5.34], [5.038, 3.725, 12.751], [3.604, 0.824, 10.62], [1.908, 7.464, 16.518], [1.226, 7.245, 8.429], [0.24, 4.218, 8.413], [5.609, 6.126, 16.419], [5.361, 7.169, 6.912], [0.87, 9.965, 8.252], [9.397, 2.346, 5.306], [9.706, 7.773, 10.459], [0.888, 1.205, 10.052], [4.699, 8.564, 6.525], [8.16, 2.22, 10.337], [9.644, 3.925, 5.708], [10.428, 0.563, 8.927], [3.326, 7.48, 12.401], [9.012, 0.014, 9.544], [4.219, 6.012, 6.844], [7.773, 5.666, 7.939], [6.551, 6.678, 5.92], [2.195, 1.562, 10.953], [5.106, 3.731, 11.091], [10.132, 3.796, 9.821], [0.819, 9.331, 6.752], [4.633, 2.17, 13.103], [2.749, 7.837, 8.267], [1.814, 3.294, 6.186], [8.509, 7.867, 9.304], [1.766, 1.198, 12.493], [6.235, 4.144, 13.741], [0.601, 1.88, 15.066], [2.966, 5.908, 12.146], [6.019, 4.172, 6.575], [0.948, 5.666, 8.525], [7.702, 0.682, 10.304], [6.22, 0.49, 9.61], [9.992, 1.498, 7.674], [1.458, 5.633, 12.621], [1.41, 1.772, 5.776], [3.819, 4.074, 10.114], [2.364, 9.515, 6.301], [7.235, 5.285, 6.43], [1.568, 5.884, 16.243], [2.578, 3.122, 10.633], [0.663, 7.885, 9.803], [9.197, 3.238, 11.026], [8.079, 5.827, 11.587], [4.112, 3.984, 8.492], [5.928, 7.349, 8.44], [10.37, 1.303, 6.092], [6.935, 6.198, 10.492], [10.179, 2.847, 12.238], [1.483, 3.366, 7.784], [9.556, 8.732, 11.728], [4.867, 9.12, 10.936], [8.158, 4.253, 11.748], [3.323, 5.567, 10.581], [8.346, 4.826, 5.313], [10.441, 6.006, 19.12], [3.418, 5.339, 22.876], [10.417, 0.088, 22.873], [8.666, 1.533, 21.097], [6.917, 7.866, 22.686], [4.904, 3.042, 17.04], [3.547, 5.389, 18.672], [3.44, 7.321, 19.753], [6.86, 5.851, 19.056], [10.188, 3.924, 17.705], [5.61, 8.284, 13.45], [10.418, 3.865, 24.262], [1.794, 6.753, 20.976], [8.666, 2.571, 24.633], [1.665, 3.786, 20.043], [1.668, 1.202, 23.156], [0.126, 9.161, 19.499], [5.167, 7.824, 24.642], [3.418, 3.863, 24.259], [4.995, 6.723, 21.012], [5.169, 1.2, 23.156], [1.603, 0.512, 17.321], [0.74, 8.488, 16.014], [7.468, 0.157, 11.798], [3.416, 2.612, 22.673], [0.148, 2.076, 17.082], [5.189, 1.413, 21.071], [1.672, 5.011, 24.693], [3.418, 0.085, 22.87], [8.668, 6.457, 23.173], [1.667, 2.571, 24.627], [8.701, 6.726, 21.034], [1.543, 5.047, 18.132], [8.668, 10.268, 24.69], [10.418, 5.341, 22.88], [6.836, 7.298, 20.51], [10.417, 9.12, 24.269], [1.557, 0.096, 19.4], [2.028, 7.372, 18.168], [5.168, 2.57, 24.628], [10.41, 2.616, 22.675], [8.686, 5.152, 18.359], [5.168, 5.01, 24.692], [0.023, 7.478, 20.504], [10.409, 7.868, 22.687], [8.665, 7.825, 24.648], [4.945, 8.038, 18.53], [6.916, 2.614, 22.674], [2.022, 3.256, 17.136], [8.667, 1.204, 23.159], [5.407, 4.826, 17.966], [5.17, 6.452, 23.17], [6.919, 3.863, 24.261], [7.072, 9.114, 20.026], [9.47, 4.573, 14.716], [7.36, 4.059, 17.142], [6.97, 2.63, 20.548], [3.418, 9.119, 24.265], [6.92, 5.339, 22.878], [1.669, 10.266, 24.687], [10.308, 2.734, 20.571], [5.167, 10.266, 24.688], [1.665, 7.824, 24.64], [8.67, 5.012, 24.694], [3.348, 1.74, 17.008], [3.444, 2.852, 20.545], [6.918, 9.118, 24.268], [1.622, 1.348, 21.046], [1.668, 6.454, 23.17], [6.919, 0.086, 22.873], [3.416, 7.864, 22.685], [8.618, 3.852, 20.074], [6.831, 1.535, 16.644], [4.77, 0.246, 17.187], [0.012, 1.509, 19.047], [3.071, 9.331, 19.934], [6.778, 1.556, 18.883], [3.219, 8.1, 15.812], [3.272, 1.108, 15.046], [7.06, 9.725, 17.234], [3.339, 1.486, 19.086], [7.833, 6.612, 12.972], [8.755, 6.641, 17.024], [5.37, 8.477, 16.15], [8.987, 1.027, 16.72], [7.5, 5.555, 15.044], [5.306, 10.245, 19.383], [7.539, 8.031, 15.262], [0.751, 3.92, 13.803], [5.86, 0.366, 14.697], [9.089, 8.903, 16.718], [9.565, 9.846, 14.56], [7.875, 9.043, 13.165], [1.229, 10.443, 14.253], [3.762, 10.011, 13.205], [5.217, 3.725, 19.959]]}, "structure_after_r2SCAN": {"cell_angstrom": [10.5, 10.5, 30.0], "elements": "O Si Si Si O O O Si O O O Si Si O Si O Si Si Si O Si O O Si O O O Si Si O O O O O Si O O Si O O Si O O O O Si O O Si O O O O Si O Si O O O Si Si O O Si O O O O O O O O O O O O O O O Hf O O O Hf O O O Hf O O Hf O Hf O O O O Hf O O O Hf O O Hf O O Hf Hf Hf O O O Hf O Hf O O O O O Hf Hf Hf Hf O O O Hf Hf O O Hf O O O Hf Hf Hf O Hf O O O Th O O O O O O O O O O Th O Th Th O Th O Th O Th Th O O", "tags": "001111000001101110010001101001100011101001111100110101001111100011011110122121111112121212212111211222211221211221212212121221111222122211212221111111111111111111111111", "positions_angstrom": [[3.377, 3.662, 5.983], [4.443, 4.417, 6.967], [7.32, 6.793, 9.016], [4.452, 0.816, 13.847], [9.518, 6.249, 10.933], [3.706, 4.78, 13.013], [4.053, 10.207, 8.432], [3.452, 9.07, 7.429], [10.32, 10.194, 5.797], [0.429, 7.787, 7.08], [9.6, 4.135, 7.295], [4.408, 8.657, 12.37], [4.732, 10.419, 9.878], [0.727, 4.237, 5.34], [4.984, 3.754, 12.71], [3.632, 0.86, 10.598], [1.891, 7.396, 16.322], [1.226, 7.245, 8.429], [0.24, 4.218, 8.413], [5.624, 6.097, 16.271], [5.361, 7.169, 6.912], [0.87, 9.965, 8.252], [9.397, 2.346, 5.306], [9.707, 7.78, 10.429], [0.912, 1.208, 10.029], [4.699, 8.564, 6.525], [8.107, 2.262, 10.253], [9.644, 3.925, 5.708], [10.428, 0.563, 8.927], [3.295, 7.484, 12.348], [9.018, 0.031, 9.557], [4.219, 6.012, 6.844], [7.773, 5.666, 7.939], [6.551, 6.678, 5.92], [2.215, 1.59, 10.918], [5.095, 3.776, 11.063], [10.126, 3.8, 9.818], [0.819, 9.331, 6.752], [4.585, 2.197, 13.043], [2.749, 7.837, 8.267], [1.814, 3.294, 6.186], [8.496, 7.89, 9.292], [1.798, 1.27, 12.462], [6.182, 4.181, 13.687], [0.595, 1.825, 14.938], [2.901, 5.919, 12.084], [6.019, 4.172, 6.575], [0.948, 5.666, 8.525], [7.69, 0.712, 10.271], [6.226, 0.491, 9.565], [9.992, 1.498, 7.674], [1.386, 5.66, 12.527], [1.41, 1.772, 5.776], [3.805, 4.104, 10.091], [2.364, 9.515, 6.301], [7.235, 5.285, 6.43], [1.552, 5.815, 16.048], [2.564, 3.154, 10.607], [0.67, 7.897, 9.796], [9.164, 3.224, 10.988], [8.089, 5.819, 11.542], [4.112, 3.984, 8.492], [5.928, 7.349, 8.44], [10.37, 1.303, 6.092], [6.93, 6.199, 10.476], [10.116, 2.753, 12.185], [1.483, 3.366, 7.784], [9.584, 8.742, 11.7], [4.877, 9.113, 10.876], [8.16, 4.254, 11.743], [3.3, 5.597, 10.532], [8.346, 4.826, 5.313], [10.452, 5.974, 18.974], [3.399, 5.322, 22.702], [10.398, 0.071, 22.699], [8.655, 1.501, 20.925], [6.897, 7.85, 22.512], [4.898, 3.012, 16.87], [3.548, 5.344, 18.513], [3.427, 7.284, 19.569], [6.845, 5.798, 18.91], [10.182, 3.865, 17.631], [5.601, 8.269, 13.371], [10.398, 3.848, 24.088], [1.78, 6.754, 20.805], [8.647, 2.555, 24.46], [1.665, 3.748, 19.871], [1.648, 1.185, 22.982], [0.117, 9.106, 19.262], [5.147, 7.807, 24.468], [3.399, 3.847, 24.085], [4.971, 6.713, 20.851], [5.15, 1.184, 22.982], [1.59, 0.479, 17.166], [0.707, 8.425, 15.872], [7.461, 0.214, 11.775], [3.397, 2.596, 22.499], [0.142, 2.044, 16.929], [5.173, 1.385, 20.904], [1.652, 4.995, 24.519], [3.398, 0.069, 22.696], [8.648, 6.44, 22.999], [1.647, 2.554, 24.453], [8.686, 6.698, 20.854], [1.54, 5.001, 17.955], [8.648, 10.251, 24.516], [10.399, 5.324, 22.707], [6.816, 7.257, 20.338], [10.397, 9.104, 24.095], [1.549, 0.065, 19.224], [2.038, 7.302, 17.972], [5.148, 2.553, 24.454], [10.391, 2.6, 22.501], [8.693, 5.121, 18.249], [5.149, 4.994, 24.518], [0.008, 7.451, 20.323], [10.389, 7.851, 22.513], [8.645, 7.808, 24.474], [4.955, 8.004, 18.382], [6.897, 2.598, 22.5], [2.009, 3.225, 16.957], [8.648, 1.188, 22.985], [5.401, 4.8, 17.793], [5.15, 6.436, 22.996], [6.9, 3.847, 24.087], [7.086, 9.064, 19.854], [9.496, 4.47, 14.654], [7.372, 4.024, 16.987], [6.97, 2.607, 20.38], [3.398, 9.103, 24.091], [6.9, 5.323, 22.704], [1.649, 10.25, 24.513], [10.308, 2.702, 20.392], [5.147, 10.25, 24.514], [1.645, 7.808, 24.466], [8.65, 4.996, 24.52], [3.342, 1.713, 16.872], [3.451, 2.835, 20.38], [6.898, 9.102, 24.094], [1.595, 1.304, 20.884], [1.648, 6.437, 22.996], [6.899, 0.07, 22.699], [3.396, 7.848, 22.511], [8.604, 3.829, 19.95], [6.83, 1.554, 16.487], [4.736, 0.208, 17.067], [0.003, 1.457, 18.893], [3.07, 9.302, 19.734], [6.753, 1.535, 18.72], [3.196, 8.031, 15.604], [3.251, 1.061, 14.94], [7.027, 9.735, 17.082], [3.318, 1.462, 18.939], [7.86, 6.622, 12.917], [8.752, 6.628, 16.945], [5.353, 8.428, 15.998], [8.974, 1.008, 16.597], [7.57, 5.513, 14.957], [5.304, 10.214, 19.217], [7.545, 8.01, 15.183], [0.779, 3.856, 13.674], [5.846, 0.378, 14.562], [9.08, 8.914, 16.659], [9.545, 9.833, 14.48], [7.87, 9.047, 13.097], [1.205, 10.38, 14.143], [3.751, 10.007, 13.091], [5.219, 3.696, 19.794]]}, "run_times": ["melt and quench of 2 cells with the learned potential PET-MAD, 64 runs (168 atoms): 2,776 to 5,001 s each on 4 vCPUs (AMD EPYC, Intel Xeon).", "r²SCAN relaxation, 127 runs (168 atoms): 162 to 802 s each on 16 vCPUs (AMD EPYC, Intel Xeon).", "HSE06 single point, 4 runs (168 atoms): 509 to 933 s each on 16 vCPUs (AMD EPYC, Intel Xeon)."]}